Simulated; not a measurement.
{"formula": "C12H15O2S4Sb", "space_group": "P-1", "property": "Mössbauer parameters", "of": {"nucleus": "121Sb"}, "method": {"name": "r²SCAN+rVV10", "program": "dft", "known_error": "In our tests its isomer shifts missed 16 measured ones by 0.5 mm/s on average, and its quadrupole couplings missed 83 measured ones of various elements, three of them Sb's, by 10% in the median."}, "notes": ["The parameters are for atoms at rest. Velocities are for the γ ray of 37.13 keV. The coupling is eQVzz, for the ground level's tabulated quadrupole moment Q of −543 mb (Stone, IAEA, INDC(NDS)-0833, 2021).", "The isomer shift is against InSb, from the density at the nucleus by a straight line that is fitted to the measured shifts of 16 sites. In our tests that line put InSb itself at +0.47 mm/s, and not at zero. How well it ranks similar crystals hasn't been tested.", "Spin–orbit coupling is left out, which can move the gradients at and beside Sb. In our tests it moved some heavy elements' by next to nothing, and Bi's in Bi₂Se₃ by over half.", "The remaining notes are on the crystal's structure and ground state.", "In a crystal of molecules, the gap in r²SCAN+rVV10 was typically 35 to 45% narrower than by G₀W₀ in our tests."], "values": {"sites": {"Sb": {"isomer_shift_mm_per_s": -3.89, "quadrupole_coupling_mm_per_s": 20.1, "Vzz_1e21_V_per_m2": -45.8, "asymmetry": 0.29, "Vzz_axis": "at 22° to its shortest bond (to C)"}}}, "structure": {"cell": {"a": 5.759, "b": 8.936, "c": 15.88, "alpha": 84.1, "beta": 84.25, "gamma": 77.75}, "sites": [["Sb", "2i", 0.1305, 0.0579, 0.3186], ["H", "2i", 0.1152, 0.3154, 0.8722], ["H", "2i", 0.1005, 0.4293, 0.5692], ["H", "2i", 0.1894, 0.2634, 0.6399], ["H", "2i", 0.2302, 0.6256, 0.2154], ["H", "2i", 0.2517, 0.7664, 0.801], ["H", "2i", 0.2563, 0.2091, 0.0577], ["H", "2i", 0.269, 0.7308, 0.0323], ["H", "2i", 0.3119, 0.3897, 0.014], ["H", "2i", 0.3044, 0.9094, 0.9784], ["H", "2i", 0.3386, 0.3713, 0.2934], ["H", "2i", 0.3578, 0.5116, 0.8789], ["H", "2i", 0.3376, 0.4866, 0.6823], ["H", "2i", 0.4186, 0.6579, 0.3515], ["H", "2i", 0.4509, 0.2961, 0.1051], ["H", "2i", 0.485, 0.5093, 0.5799], ["C", "2i", 0.0534, 0.2837, 0.2508], ["C", "2i", 0.0678, 0.4276, 0.8383], ["C", "2i", 0.1259, 0.5392, 0.2111], ["C", "2i", 0.1435, 0.6817, 0.7977], ["C", "2i", 0.1863, 0.3956, 0.2555], ["C", "2i", 0.2029, 0.5381, 0.8422], ["C", "2i", 0.2533, 0.3478, 0.5935], ["C", "2i", 0.2711, 0.2083, 0.4704], ["C", "2i", 0.3525, 0.9108, 0.1448], ["C", "2i", 0.3929, 0.2782, 0.0443], ["C", "2i", 0.3985, 0.8026, 0.0101], ["C", "2i", 0.426, 0.4259, 0.628], ["O", "2i", 0.3846, 0.2651, 0.5232], ["O", "2i", 0.4971, 0.8413, 0.0841], ["S", "2i", 0.0234, 0.7754, 0.5269], ["S", "2i", 0.0566, 0.9536, 0.1471], ["S", "2i", 0.4666, 0.1133, 0.3938], ["S", "2i", 0.4924, 0.0469, 0.7763]], "relaxed_in": "r²SCAN+rVV10", "starting_structure": "a measured one from the Crystallography Open Database"}, "ground_state": {"method": "r²SCAN+rVV10", "program": "dft", "energy_above_hull_meV_per_atom": 185, "magnetic_order": "none"}, "notes_on_the_results": {"notes": ["By Löwdin's projections, Sb's valence shell holds 1.78 s and 2.45 p electrons, of which the p orbital along the axis of Vzz holds 1.04 electrons, and the two across it 0.70 each on average. These counts move charge from anions to cations, so they compare only between sites with like neighbours, and to about 0.03 electron. In our tests such counts followed large changes of a gradient, but not always those of about 10%. In a few test crystals an s electron was worth about −19 mm/s of shift, and a p electron +1."]}, "run_times": {"this_property": ["r²SCAN+rVV10 single point with electric field gradients (68 atoms, 56 k-points): 21 s on 16 vCPUs (AMD EPYC).", "r²SCAN+rVV10 single point (68 atoms, 56 k-points): 70 s on 16 vCPUs (Intel Xeon).", "Together these used 24 vCPU-minutes."]}}